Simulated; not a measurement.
{"title": "A matched pair for the selective deposition of HfO₂: HfCp(NMe₂)₃, with no inhibitor, on Cu(111) and on H-terminated Si₃N₄", "precursor": "HfCp(NMe₂)₃ [(cyclopentadienyl)tris(dimethylamido)hafnium]", "series": ["Selective deposition: each precursor, with no inhibitor, on two surfaces. The first is bare Cu(111), and the second is β-Si₃N₄(0001) with 6.0 Si–H and 6.0 NH per nm²", "Selective deposition: HfCp(NMe₂)₃ [(cyclopentadienyl)tris(dimethylamido)hafnium], with no inhibitor, on two surfaces. The first is bare Cu(111), and the second is each member in turn"], "method": "Plane-wave PAW DFT, on periodic slabs. Learned potentials quenched any glass and proposed the poses and paths, and r²SCAN+rVV10 refined the lowest, so it gives the structures, bond lengths and charges. The other functionals' energies are single points on those structures, with hybrids only where the slab has a gap. A lower pose or path may exist, and only a few sorts of first reaction were searched.", "known_errors": "Such calculations failed our test of whether they predict a measured selectivity. A kinetic rule, which we fixed beforehand, turned their energies into a call of growth on one surface, on the other, or with no selectivity. It was right for 22 of 50 published cases (44%), where always saying “no selectivity” is right for 25. Of the 25 selective cases it got 6 and had 3 backwards, and it called 9 of the other 25 selective. Where all the functionals agreed it was right for 19 of 38. On 24 further cases it got 11, as does that same guess. This tests the slabs, the energies and that rule together, and says nothing of any one energy's accuracy. The simpler comparisons of rates that are given here weren't tested themselves, and neither they nor the methods' agreement should be read as a forecast of whether or where a film grows. Each surface is one small, ideal patch, which is taken to stay as it is. A rate is that of the most reactive site that was found, however scarce, so a face with few such sites can seem as reactive as one with many. Steps, grain boundaries, dirt, later reactions, the precursor's decomposition in the gas and the growth of nuclei are left out, so a ratio of first steps' rates isn't a film's selectivity. This method's transition states missed our check against measurements: r²SCAN+rVV10 put 18 of 19, mostly of small molecules on silicon and metals, lower against the gas than experiments do, and was off by 0.38 eV on average (76% of their mean size, or 3.7 decades in a rate at 250 °C), and rev-vdW-DF2 by 0.30 eV (59%). A second check judged r²SCAN+rVV10's mean errors by pass marks that we fixed beforehand. Its measurements are mostly of small molecules, and its desorptions mostly of weakly bound ones, near 200 K. The 55 free-energy barriers to desorption from metals were 22% off, mostly too high, which passes, but is no better than guessing one value for all (rev-vdW-DF2 was 30% off, mostly too low, and misses). Without Au and Ag r²SCAN+rVV10's error is 32%, which would miss. The 31 on bare oxides and graphite were 18% off, which passes (rev-vdW-DF2 was 29% off, and misses). The 20 prefactors of desorption were 1.5 decades off, mostly too high, which only just passes, but is no better than guessing one value for all. The 16 free-energy barriers to a first reaction on metals were 26% off, mostly too low, which misses (rev-vdW-DF2 was 26% off, mostly too low, and misses). The 14 free-energy barriers to a layer's decomposition on metals were 51% off, mostly too high, which misses, and is no better than guessing one value for all (rev-vdW-DF2 was 50% off, and misses). The worst was four times too high, in a perfect layer that left its fragments no free site, and 3 more layers gave no value. The 10 chances that a precursor reacts at a collision were 4.2 decades off, too high in 8, which misses, and is no better than guessing one value for all (rev-vdW-DF2 was 4.0 decades off, too high in 8, and misses). About half of those references are our estimates from the dose that saturates a face, whereas the calculation is for its best site. The 12 chances that H₂ or CH₄ reacts at a collision with a metal were 1.6 decades off, too high in 12, which passes (rev-vdW-DF2 was 1.0 decades off, too high in 10, and passes). The 43 full layers' densities were 27% off, which misses. On metals the outcome was right for 42 of 43 molecules that react on heating, and 18 of 27 that leave whole, which misses. Another 5 of its slowest cases hadn't ended. No rate was checked for a precursor of Mo, Ru or Hf, on a native oxide, or for any precursor on a layer.", "definitions": "Energies are electronic ones, in eV, with no zero-point term. A binding energy, a top and a reaction energy count from the surface and the molecule apart, and are negative where they lie lower. A reaction's top is its highest saddle, or what stands in for one, and its products may lie higher still. Its barrier is that top above the whole molecule's bound state, as it's given. No barrier was searched between that state and the gas or a path's start, so the desorption barrier is taken as the binding's size. A reaction's values are those of the site where its path was followed, and its product may lie lower at another. A table of the fastest reaction's rates takes each method's own fastest at each temperature. A star marks what is bound to the surface, and ·H a molecule or ligand that has taken up a hydrogen.", "rates": {"about": "Rates are by transition-state theory, from each named method's energies on r²SCAN+rVV10's structures, with a value for each temperature. The spread is the range of the methods' logarithms. rev-vdW-DF2 and optB88-vdW are close kin, so their agreement shows little. Gases are ideal, with their translation, rigid rotation, symmetry number and spin. Calculated vibrations are r²SCAN+rVV10's harmonic ones, of the whole molecule and of the surface's light atoms that it engages. A small imaginary one counts as real, and any under 50 cm⁻¹ is raised to that. Estimated vibrations come from a rule of ours, which turns a gas's rigid motions into soft vibrations and is fitted to calculated ones, so their prefactors are only typical ones. On 919 calculated states, most of them outside that fit, it misses the free energy's thermal part by 12% on average (about 13-fold in a rate at 280 °C), and by far more with bulky ligands, so it's shifted to match a like calculated state where there is one. Every site is taken to cover 0.2 nm², to match the calculated one, to ignore its neighbours and to trap each molecule that strikes it while it's empty. Desorption follows from that by detailed balance. “At once” marks a constant over kT/h, about 10¹³ s⁻¹, where this theory fails and no spread is given. A reaction's rate is how fast an unreacted site is converted for good, if that were its only reaction. A product can fall back until its by-product leaves, or until a further step uses it up, which is assumed to take a second. Only the time that a site spends unreacted is counted, so a rate can exceed that step's. An H atom that splits off an arriving molecule on a metal is assumed not to return. The rate includes the wait for a molecule, so it can't exceed the collisions, and methods that all reach that limit may still differ on the barrier. Tunnelling, other conformers and a weakly bound molecule's free gliding are left out, so the spread isn't the whole error. These are single steps on an ideal face, and not rates of growth.", "celsius": [150, 250, 350], "pressures_Pa": {"precursor": 10}}, "surfaces": {"Cu(111)": {"is": "bare Cu(111)", "work_function_eV": {"r²SCAN+rVV10": 4.93}}, "H-terminated Si₃N₄": {"is": "β-Si₃N₄(0001) with 6.0 Si–H and 6.0 NH per nm²", "note": "The crystal's own narrow channels run straight through the slab, to its held back.", "slab's_band_edges_from_the_vacuum_eV": {"r²SCAN+rVV10": {"highest_filled": -5.17, "lowest_empty": -0.59}, "HSE06-D3(BJ)": {"highest_filled": -5.73, "lowest_empty": -0.74}}}}, "precursor_on_the_clean_surfaces": {"Cu(111)": {"cell": "0.88 nm², 64 atoms before the gas, 4×4 k-points and 510 eV", "doubts": ["Some of these results are doubtful; see the notes after them."], "whole_molecule": {"held_by": "3 bonds between its N and the face's Cu and 3 bonds between its Hf and the face's Cu", "shortest_distances_Å": {"its N to the face's Cu": 2.24, "its Hf to the face's Cu": 3.09}, "its_most_stretched_bond": "Hf–N, by 4%", "bader_charge_of_the_bound_molecule_e": 0.0, "binding_energy_eV": {"r²SCAN+rVV10": -1.37, "rev-vdW-DF2": -0.8, "optB88-vdW": -1.01, "spread": "0.57 eV (42%)"}, "vibrations": "calculated", "desorption": {"log10_prefactor_per_second_at_250_C": 21.4, "log10_rate_constant_per_second": {"r²SCAN+rVV10": [5.9, 8.9, 10.8], "rev-vdW-DF2": [12.6, "at once", "at once"], "optB88-vdW": [10.1, 12.3, "at once"], "spread": [6.7, null, null]}}}, "fastest_reaction_by_r²SCAN+rVV10_at_250_C": {"equation": "HfCp(NMe₂)₃ → C₁₁H₂₂HfN₃* + H*, by C–H scission", "doubts": ["Some of these results are doubtful; see the notes after them."], "sort": "scission of one of its C–H bonds", "lengths_at_its_top_Å": {"C–H, parting": 1.83}, "bader_charge_of_the_gas's_atoms_at_its_end_e": 0.03, "barrier_eV": {"r²SCAN+rVV10": 0.72, "rev-vdW-DF2": 0.46, "optB88-vdW": 0.47, "spread": "0.26 eV (36%)"}, "top_eV": {"r²SCAN+rVV10": -0.64, "rev-vdW-DF2": -0.34, "optB88-vdW": -0.53, "spread": "0.30 eV (47%)"}, "reaction_energy_eV": {"r²SCAN+rVV10": -0.87, "rev-vdW-DF2": -0.5, "optB88-vdW": -0.7, "spread": "0.37 eV (43%)"}, "vibrations": "calculated", "log10_prefactor_per_second_at_250_C": 15.0, "notes_on_the_results": {"doubts": ["By r²SCAN+rVV10 at 250 °C its H could return within a second, so its rate holds only if that H is carried off."]}}, "log10_rate_of_the_fastest_reaction_per_site_per_second": {"r²SCAN+rVV10": [4.1, 3.9, 3.3], "rev-vdW-DF2": [2.5, 1.6, 0.9], "optB88-vdW": [4.0, 3.3, 2.5], "spread": [1.6, 2.3, 2.4]}, "other_reactions": [{"equation": "HfCp(NMe₂)₃ → Hf(C₅H₅)(NMe₂)₂* + NMe₂*", "doubts": ["Some of these results are doubtful; see the notes after them."], "r²SCAN+rVV10": {"top_eV": -0.77, "reaction_energy_eV": -1.3}, "notes_on_the_results": {"doubts": ["At 250 °C its product mostly falls back.", "On its path the molecule comes near its periodic image, so the values include that contact."]}}, {"equation": "HfCp(NMe₂)₃ → Hf(NMe₂)₃* + C₅H₅*", "doubts": ["Some of these results are doubtful; see the notes after them."], "r²SCAN+rVV10": {"top_eV": -0.23, "reaction_energy_eV": -1.75}, "notes_on_the_results": {"doubts": ["Another proposed path, which might be lower, came to nothing in DFT.", "On its path the molecule comes near its periodic image, so the values include that contact.", "Its reaction energy is that of a lower form of the product, to which no way was calculated."]}}], "notes_on_the_results": {"doubts": ["The bound molecule comes within 2.3 Å of its periodic image, so its energy includes that contact."]}}, "H-terminated Si₃N₄": {"cell": "1.50 nm², 141 atoms before the gas, 1×1 k-points and 510 eV", "whole_molecule": {"held_by": "no bond or hydrogen bond, going by distances", "shortest_distances_Å": {"its H to the face's Si": 2.87}, "bader_charge_of_the_bound_molecule_e": -0.01, "binding_energy_eV": {"r²SCAN+rVV10": -0.77, "rev-vdW-DF2": -0.67, "optB88-vdW": -0.93, "HSE06-D3(BJ)": -0.92, "ωB97M-V": -0.91, "spread": "0.26 eV (34%)"}, "vibrations": "calculated", "desorption": {"log10_prefactor_per_second_at_250_C": 18.7, "log10_rate_constant_per_second": {"r²SCAN+rVV10": [10.7, 12.2, "at once"], "rev-vdW-DF2": [11.9, "at once", "at once"], "optB88-vdW": [8.8, 10.7, 12.0], "HSE06-D3(BJ)": [9.0, 10.8, 12.1], "ωB97M-V": [9.0, 10.9, 12.1], "spread": [3.1, null, null]}}}, "fastest_reaction_by_r²SCAN+rVV10_at_250_C": {"equation": "N–H* + HfCp(NMe₂)₃ → N–Hf(C₅H₅)(NMe₂)₂* + HNMe₂", "sort": "exchange of its NMe₂ with the face's N–H", "lengths_at_its_top_Å": {"N–H, parting": 2.72, "H–N, forming": 1.03, "Hf–N, forming": 2.74}, "barrier_eV": {"r²SCAN+rVV10": 1.51, "rev-vdW-DF2": 1.58, "optB88-vdW": 1.53, "HSE06-D3(BJ)": 1.46, "ωB97M-V": 1.49, "spread": "0.12 eV (8%)"}, "top_eV": {"r²SCAN+rVV10": 0.74, "rev-vdW-DF2": 0.91, "optB88-vdW": 0.61, "HSE06-D3(BJ)": 0.55, "ωB97M-V": 0.57, "spread": "0.36 eV (49%)"}, "reaction_energy_with_the_by_product_in_the_gas_eV": {"r²SCAN+rVV10": 0.05, "rev-vdW-DF2": 0.21, "optB88-vdW": 0.03, "HSE06-D3(BJ)": -0.24, "ωB97M-V": -0.2, "spread": "0.45 eV"}, "desorption_barrier_of_the_by_product_eV": "The products lie under 0.1 eV higher apart than where the path ended, which may be a strained state.", "vibrations": "calculated", "log10_prefactor_per_second_at_250_C": 9.3}, "log10_rate_of_the_fastest_reaction_per_site_per_second": {"r²SCAN+rVV10": [-16.5, -14.4, -13.0], "rev-vdW-DF2": [-18.6, -16.1, -14.4], "optB88-vdW": [-15.0, -13.2, -11.9], "HSE06-D3(BJ)": [-14.2, -12.6, -11.4], "ωB97M-V": [-14.6, -12.9, -11.7], "spread": [4.4, 3.5, 3.0]}, "other_reactions": [{"equation": "Si–H* + HfCp(NMe₂)₃ → Si–NMe₂* + HfH(C₅H₅)(NMe₂)₂", "r²SCAN+rVV10": {"top_eV": 0.9, "reaction_energy_with_the_by_product_in_the_gas_eV": 0.19}}, {"equation": "Si–H* + HfCp(NMe₂)₃ → Si–Hf(C₅H₅)(NMe₂)₂* + HNMe₂", "doubts": ["Some of these results are doubtful; see the notes after them."], "r²SCAN+rVV10": {"top_eV": 1.19, "reaction_energy_with_the_by_product_in_the_gas_eV": 0.88}, "notes_on_the_results": {"doubts": ["Another proposed path, which might be lower, came to nothing in DFT."]}}]}}, "comparison": {"about": "These are calculated steps on ideal slabs, and no forecast of whether or where a film grows, even where the methods agree. A rule that we built on such steps called 22 of 50 published cases of selective deposition rightly (44%), where always saying “no selectivity” gets 25. What follows comes from the same states as the rates above. The precursor's uptake is how often an empty site gains it for at least a second. Where the bound molecule stays that long, every collision is assumed to count, less any that a calculated saddle before that state turns back. Otherwise it's the collisions times the chance of its likeliest reaction that leaves its central atom there. It has a range where a product can fall back or carry that atom off, or where the whole molecule, if it ignored its neighbours, would fill most sites but leaves within a second, as the further step that uses that state up takes a second or no time. Where r²SCAN+rVV10 has a by-product leave within that second, its calculated exit is the further step, and gives no range.", "log10_of_the_precursor's_uptake_on_Cu(111)_over_that_on_H-terminated Si₃N₄": {"r²SCAN+rVV10": [20.7, 18.4, 16.3], "rev-vdW-DF2": [21.2, 17.7, 15.3], "optB88-vdW": [19.0, 16.5, 14.4], "spread": [2.2, 1.9, 1.9]}, "at_250_C": "By r²SCAN+rVV10, on Cu(111) the precursor is taken up by reacting (HfCp(NMe₂)₃ → C₁₁H₂₂HfN₃* + H*, by C–H scission), at about 10^4 s⁻¹. On Cu(111) that holds only if the H that it loses doesn't return, which is unlikely unless it reacts further, as the step is uphill in free energy even with that H gone as H₂. On H-terminated Si₃N₄ the precursor is taken up by reacting (N–H* + HfCp(NMe₂)₃ → N–Hf(C₅H₅)(NMe₂)₂* + HNMe₂), at under 10^-10 s⁻¹. Its calculated uptake is at least tenfold faster on Cu(111) by all 3 methods."}, "run_times": {"about": "Measured hours of all the calculations that this pair draws on, most of which other records share. A card is a GPU.", "programs": ["dft", "dft", "PET-MAD-S 1.6.0", "dft-python", "simple-dftd3 1.7"], "r²SCAN+rVV10": {"core_hours": 1065.41}, "rev-vdW-DF2": {"core_hours": 50.53}, "optB88-vdW": {"core_hours": 49.36}, "HSE06-D3(BJ)": {"core_hours": 27.92}, "ωB97M-V": {"core_hours": 123.72, "card_hours": 0.01}, "searches, and other runs": {"core_hours": 414.97, "card_hours": 0.17}}}